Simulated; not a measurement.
{"formula": "MnPS3", "space_group": "R-3", "property": "band gap and magnetic moments under pressure", "method": {"name": "r²SCAN+rVV10, from cells of slightly less and more volume with the shape and atoms relaxed, at 0 K", "program": "dft", "known_error": "In our tests of r²SCAN on nine mostly stiff crystals without moments, the gap's dE/d ln V was on average 1.0 eV from the measured one and its dE/dP 7 meV per GPa, though a soft crystal's error per GPa can be many times that, and those tests say nothing of a magnet's slopes."}, "notes": ["Its molecules, chains or layers are only weakly bound to one another, so the modulus, and any slope per GPa, is rough.", "The remaining notes are on the crystal's structure and ground state.", "Without a U, the gap in r²SCAN+rVV10 of a compound with moments on an open d shell can be several times too narrow.", "r²SCAN+rVV10 can choose the wrong magnetic order, or give one to a crystal that really has none."], "values": {"gap_slope_with_pressure_meV_per_GPa": -68.0, "gap_slope_with_log_volume_eV": 1.73, "least_direct_gap_slope_with_log_volume_eV": 1.46, "log_moment_slope_with_log_volume": 0.08, "hydrostatic_bulk_modulus_GPa": 25.4}, "structure": {"cell": {"a": 6.033, "c": 19.335}, "sites": [["Mn", "6c", 0, 0, 0.1671], ["P", "6c", 0, 0, 0.4431], ["S", "18f", 0.0014, 0.3263, 0.5835]], "relaxed_in": "r²SCAN+rVV10", "starting_structure": "a calculated one from the Alexandria database"}, "ground_state": {"method": "r²SCAN+rVV10", "program": "dft", "energy_above_hull_meV_per_atom": 0, "band_gap_eV": 1.99, "magnetic_order": "antiferromagnetic"}, "notes_on_the_results": {"notes": ["With 2% less and more volume (steps of 0.02 in ln V), and the shape and atoms relaxed, in the same magnetic order, the pressure changes by +0.56 and −0.46 GPa, which is a bulk modulus of 25.4 GPa. Each 1% of volume changes a by 0.13% and c by 0.74%.", "The r²SCAN+rVV10 gap changes by −36 meV when squeezed and by +33 meV when stretched, so dE/d ln V is 1.73 eV and dE/dP is −68.0 meV per GPa.", "The least direct gap changes by −31 meV when squeezed and by +27 meV when stretched, so its dE/d ln V is 1.46 eV and its dE/dP is −57.5 meV per GPa.", "The integral of the spin density's size, which is 0.94 μB per atom, changes by −0.16% when squeezed and by +0.15% when stretched, so d ln m/d ln V is 0.08."]}, "run_times": {"this_property": ["r²SCAN+rVV10 relaxation in a fixed cell, 5 runs (10 atoms, 200 k-points, spin-polarised): from 10 s (1 step) to 19 s (4 steps) on 16 vCPUs (AMD EPYC), summing to 69 s.", "r²SCAN+rVV10 single point with band energies, 3 runs (10 atoms, 200 k-points, bands at 38 k-points, spin-polarised): 12 to 13 s each on 16 vCPUs (AMD EPYC), summing to 38 s.", "Together these used 29 vCPU-minutes."]}}